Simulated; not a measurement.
{"formula": "La3Au2Ga4", "space_group": "C2/m", "property": "optical response and colour of a metal", "method": {"name": "r²SCAN", "program": "dft", "known_error": "In our tests on 21 metals, its reflectance near 633 nm missed the measured one by 4 percentage points in the median, but by 19 to 28 in copper, TiN and AuAl₂, and in an earlier test by 38 in VN."}, "notes": ["The spectrum is that of independent particles, without local fields or spin–orbit coupling. The free electrons' damping isn't calculated, but taken as 0.1 eV. The transitions between bands are smeared by 0.1 eV, and their lifetimes, which would smooth peaks and dips, are left out.", "A reflectance is a flat surface's at normal incidence, and the colour is that of its mirror reflection in daylight. They and ε are means over polarisations. The film is free-standing and has that mean ε, and the sunlight is AM1.5G. The sphere is far smaller than the wavelength, and a value for a range is a mean over photon energy.", "r²SCAN puts the filled d bands of Au too high, so any transitions from them begin too low, in a true metal by some tenths of an eV. r²SCAN misplaces the f levels of La, so the transitions from or to them are unreliable.", "The lowest plasmon is taken as the first energy at which ε₁ rises through zero with an ε₂ under 2, or under 5 if that zero is sharp. The strongest peak of energy loss can lie far higher. Over 8 eV ε₁ often grazes zero, so the plasmon can be many eV wide, and another zero could have counted. Its energy hasn't been tested against measurement."], "structure": {"cell": {"a": 11.247, "b": 4.588, "c": 8.732, "beta": 109.98}, "sites": [["La", "2a", 0, 0, 0], ["La", "4i", 0.3266, 0, 0.3449], ["Au", "4i", 0.3978, 0, 0.7277], ["Ga", "4i", 0.0255, 0, 0.3637], ["Ga", "4i", 0.2575, 0, 0.9223]], "relaxed_in": "r²SCAN", "starting_structure": "a calculated one from the Alexandria database"}, "values": {"unscreened_plasma_energy_of_free_electrons_eV": 2.45, "least_unscreened_plasma_energy_over_polarisations_eV": 2.15, "polarisation_of_plasmon_and_onset": "in the direction in which the crystal conducts best", "lowest_plasmon_eV": 12.62, "interband_onset_eV": null, "reflectance_percent": {"450 nm": 52, "550 nm": 55, "633 nm": 59, "650 nm": 59}, "permittivity_at_633_nm": {"ε1": -3.1, "ε2": 23}, "interband_ε2": {"0.5 eV": 43, "0.75 eV": 29, "1 eV": 37, "1.25 eV": 34, "1.5 eV": 30, "2 eV": 22, "3 eV": 13, "5 eV": 9.3}, "plasmonic_quality_−ε1/ε2_at_633_nm": 0.13, "colour_CIELAB": {"L*": 79, "a*": 3, "b*": 4, "C*": 5}, "sunlight_absorbed_by_an_opaque_piece_percent": 44, "daylight_through_a_10_nm_film_percent": 25, "width_of_hyperbolic_range_eV": 0.0, "absorption_of_a_small_sphere_in_water_um2_per_um3": {"400 to 700 nm": 17, "700 to 1350 nm": 4.0}, "mean_interband_ε2_from_800_to_2500_nm": 33}, "ground_state": {"method": "r²SCAN", "program": "dft", "energy_above_hull_meV_per_atom": 39, "magnetic_order": "none"}, "notes_on_the_results": {"notes": ["The free electrons' plasma energy is 2.45 eV (2.9 nearly perpendicular to the bc plane, 2.2 at 3° from c and 2.1 along b). The plasmon is given for light polarised in the direction in which the crystal conducts best. That polarisation's ε₁ first rises through zero at 0.48 eV, but with an ε₂ of 43 that is too damped to count as a plasmon. The lowest zero that is sharp, or has little loss, is the plasmon at 12.62 eV.", "Up to 8 eV, the mean ε₂ of the transitions between bands has a local peak of 37 at 1.1 eV. For light polarised in the direction in which the crystal conducts best, the ε₂ of the transitions between bands is already over 1 at 0.3 eV, the lowest energy that is looked at, so no onset is given. A clear window, in which it stays under 1 just above the plasmon, is looked for only where the plasmon lies under 5 eV.", "At 633 nm, by axis, ε is −8.7 + 22i at 50° from c, −0.96 + 24i along b and 0.29 + 24i at 30° from a. Depending on the polarisation, the reflectance runs from 56 to 64%, a contrast of 7 points by the unrounded values.", "The absorption of a small sphere of it in water has no strong, clear peak between 0.5 and 5 eV, but rises to 55 μm² per μm³ by 5 eV. The sphere's plasmon needs ε₁ near −3.5 and a small ε₂.", "From 3.28 eV to 4.07 eV, ε₁ is negative for one polarisation and positive for another, and that is the widest of several such stretches. But to count as hyperbolic it has to be larger in size than ε₂ in both, and no such range is 0.05 eV wide. Within that stretch it comes nearest at 3.84 eV, where ε is −3.0 + 11i at 12° from c and 1.0 + 8.5i at 32° from a."]}, "run_times": {"this_property": ["r²SCAN single point with independent-particle optics (9 atoms, 288 k-points, 158 bands, k·p interpolation between the k-points): 3.2 min on 4 vCPUs (AMD EPYC)."]}}